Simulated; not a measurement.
{"formula": "SrAg2SnS4", "space_group": "I222", "property": "dielectric response", "method": {"name": "r²SCAN perturbation theory, at 0 K", "program": "dft", "known_error": "In our tests against measurements, in r²SCAN, electronic permittivities over 5, in transition metals' compounds, were typically 16% too high (12 crystals), and static ones under 20 in those compounds were 13% off (10, mostly measured at room temperature)."}, "notes": ["In our tests on crystals that have gaps under 1.5 eV and no Pb or Bi, the electronic permittivity was up to 40% off.", "The indices and the reflectance, at normal incidence, hold well below the gap and above the vibrations, and the polarisability is by Clausius and Mossotti's relation. A single permittivity is a mean over directions, and the single index and the reflectance follow from the mean electronic permittivity. The principal indices are listed lowest first, and the birefringence is their spread.", "Tensors have x along a and y in the plane of a and b, and a Born tensor is that of the atom at its site's listed position, with a row for each direction of the field.", "The listed frequencies are harmonic, at Γ and transverse, with each degenerate set given once. Stability away from Γ wasn't calculated.", "The static permittivity is for a cell that keeps its shape, so it leaves out any part from a piezoelectric strain.", "The values leave out spin–orbit coupling.", "The remaining notes are on the crystal's structure and ground state.", "r²SCAN puts Cu's and Ag's filled d levels too high, so such a compound's gap is typically 0.6 to 1.1 eV too narrow, and can close."], "caution": "Some of these results are doubtful; see the notes after them.", "structure": {"cell": {"a": 6.9, "b": 7.125, "c": 7.824}, "sites": [["Ag", "4i", 0, 0, 0.3083], ["Sr", "2b", 0.5, 0, 0], ["Sn", "2d", 0, 0.5, 0], ["S", "8k", 0.202, 0.306, 0.8227]], "relaxed_in": "r²SCAN", "starting_structure": "a calculated one, made by putting other elements into a structure from the Materials Project or the Crystallography Open Database and relaxing it with the learned potential PET-OMat"}, "values": {"static_permittivity": 14.3, "electronic_permittivity": 6.24, "ionic_permittivity": 8.06, "refractive_index": 2.5, "principal_refractive_indices": [2.331, 2.539, 2.615], "birefringence": 0.284, "reflectance_below_the_gap": 0.183, "electronic_polarisability_Å3_per_formula_unit": 29.2, "static_permittivity_tensor": [[14.3, 0, 0], [0, 17.5, 0], [0, 0, 11.2]], "electronic_permittivity_tensor": [[6.84, 0, 0], [0, 6.44, 0], [0, 0, 5.43]], "born_charges_e": [{"site": "Ag", "mean": 1.03, "tensor": [[1.27, -0.08, 0], [-0.22, 1.27, 0], [0, 0, 0.56]]}, {"site": "Sr", "mean": 2.73, "tensor": [[2.4, 0, 0], [0, 2.82, 0], [0, 0, 2.96]]}, {"site": "Sn", "mean": 3.11, "tensor": [[3.34, 0, 0], [0, 2.71, 0], [0, 0, 3.28]]}, {"site": "S", "mean": -1.98, "tensor": [[-2.07, 0.54, 0.11], [0.32, -2.02, -0.28], [-0.01, -0.25, -1.84]]}], "infrared_active_frequencies_cm-1": [53, 54, 55, 62, 70, 87, 109, 110, 135, 136, 166, 241, 255, 256, 347, 351, 353], "permittivity_that_each_adds": [0.09, 0.0, 0.44, 1.14, 2.07, 0.25, 0.26, 0.7, 0.52, 0.42, 0.95, 0.03, 0.35, 0.36, 0.14, 0.14, 0.2], "other_optical_frequencies_cm-1": [66, 146, 207, 330], "highest_polar_longitudinal_frequency_cm-1": 371}, "ground_state": {"method": "r²SCAN", "program": "dft", "energy_above_hull_meV_per_atom": 0, "magnetic_order": "none"}, "notes_on_the_results": {"notes": ["The k-mesh may be coarse for the vibrations. It wasn't refined further, since a small error in their forces would change the static permittivity by under 4%.", "The least direct gap is only 1.20 eV in r²SCAN, whose gaps are usually too narrow, so the electronic permittivity and the figures that grow with it may be too large. In our tests r²SCAN's ε∞ was 7% above measurement in GaAs, but 29% in Cu₂O, whose band edge has d states.", "Of the 8.06 that the ions add to the mean permittivity, 2.07 comes from the vibration at 70 cm⁻¹ (kinetic energy 70% Sr and 20% Sn), 1.14 from that at 62 cm⁻¹ (55% Sr, 27% Ag and 11% Sn) and 0.95 from that at 166 cm⁻¹ (73% S and 24% Sn). The lowest vibration that adds 0.1 or more is at 55 cm⁻¹ (53% Ag, 18% S, 18% Sn and 10% Sr), and adds 0.44. The polar vibrations' mean frequency, weighted by what each adds and taken over inverse squares, is 86 cm⁻¹.", "The lowest optical vibration's kinetic energy is 60% Ag, 18% Sr and 13% S, and the highest one's 82% S and 18% Sn."]}, "run_times": {"this_property": ["r²SCAN DFPT Γ-point phonons, permittivity and Born charges with their ground state (8 atoms, 5×5×5 k-mesh, further k-points of its own for the field's response): 2.7 min on 4 vCPUs (Intel Xeon Platinum 8488C)."]}}